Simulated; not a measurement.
{"material": "amorphous SiO₂/largely crystalline HfO₂ with an oxide layer of 50% In and 50% U", "family": "dipole layers between amorphous silica and largely crystalline hafnia", "design": {"dopant": "U", "codopant": "In", "share": 50}, "added_cations_1e14_per_cm2": {"In": 3.63, "U": 3.63}, "method": "Learned potentials made this structure. NEP89 quenched the two films, and PET-MAD relaxed them, and then, with every mass set to 25 u, melted the middle of the stack at 5000 K, held it at 3200 K for 4.5 ps, cooled it to 1400 K in 9 ps and then to 100 K, and relaxed it. r²SCAN at 500 eV (PAW, Γ point, dipole correction) then relaxed it for up to 12 steps, towards 0.12 eV/Å. Atoms tagged 0 stayed where the potentials put them, and those tagged 2 moved as one body. The undoped stacks' and crystalline oxides' values were calculated beforehand in the DFT code, with the same PAW files. A threshold shift is the vacuum step of a blank, which is the same stack with a layer of HfO₂, less this stack's.", "check_against_measurements": "This method missed its check: for six elements, differences between mean shifts were 0.32 V off, where 0.25 was allowed and predicting no change gives 0.44. That supports a large change's direction, and not its size. The other quantities are unchecked. No measured shift was compared for In. No measured shift was compared for U.", "limits": "There is no silicon channel, gate metal or fixed charge, and the layer was put at the interface by hand. The potentials have no explicit long-range electrostatics. PET-MAD's energies favour large dipoles more than r²SCAN's do, so it probably exaggerates differences between layers. The slab's free faces can set its gap. The melt's height is fixed by an assumed volume for each oxide, which the added thickness mostly repeats.", "note": "This is one small glass. Its step scatters from glass to glass by 0.6 to 1.2 V, depending on the layer, so only the mean of many is a prediction. A state's shares are as the DFT code divides it among the atoms, and another division would give other shares.", "zero_of_the_shifts": "The blank only adds HfO₂ to HfO₂, which should shift nothing, yet its vacuum step lies 0.26 ± 0.05 V from that of the stack with no layer, for an unknown cause. So the zero of these shifts is unsure by about that much, and those from the blank were mostly more negative than the measured ones. This layer's mean shift is negative from the blank and positive from the stack with no layer, so the calculation doesn't show which way it moves a threshold.", "threshold_shift_of_all_cells_V": {"mean": -0.14, "standard_error": 0.062, "cells": 125, "mean_from_the_stack_with_no_layer": 0.115}, "r2SCAN": {"vacuum_step_hafnia_less_silica_eV": -0.854, "slab_gap_eV": 1.577, "highest_filled_state_shares": {"Si": 0.0, "O": 0.96, "Hf": 0.04, "U": 0.0, "In": 0.0}, "lowest_empty_state_shares": {"Si": 0.0, "O": 0.13, "Hf": 0.01, "U": 0.86, "In": 0.0}, "threshold_shift_V": -0.747, "largest_force_left_eV_per_angstrom": 0.043, "dopants": {"In": {"effective_coordination_number": 4.6, "oxygen_bond_angstrom": 2.088, "share_of_its_oxygens_on_Si": 0.12, "share_of_its_oxygens_on_Hf": 0.82}, "U": {"effective_coordination_number": 3.67, "oxygen_bond_angstrom": 1.949, "share_of_its_oxygens_on_Si": 0.0, "share_of_its_oxygens_on_Hf": 0.62}}, "Si_O_Si_bridges": 45, "oxygens_on_one_Si": 6, "O_O_bonds": 0}, "structure_from_the_learned_potentials": {"cell_angstrom": [10.5, 10.5, 30.0], "elements": "Si Si Si Si O Si O O O O O O O O Si O Si O O O O Si Si O Si O Si Si O Si O Si O O Si O O Si Si O Si O O O Si O Si O O O O O O O O Si O O O Si O O O O O O Si O O O Si O O O O Hf Hf Hf O O Hf O Hf O Hf O O Hf O O Hf Hf O O Hf Hf O O Hf Hf O O O O Hf O O Hf O Hf O O Hf O O O O O O O Hf O O O O Hf Hf O O O O O Hf Hf O O O O O O O O Hf Hf O O O O O U O In In O U U In O U O O O In O O O O O O O", "tags": "10110101010010101001100110010000001010010001110011011111001011010101111012222222211112211112212111111122111221212121221211121121221112221212222211111111111111111111111111", "positions_angstrom": [[5.489, 9.905, 12.982], [0.029, 0.477, 6.402], [4.422, 1.227, 11.017], [1.45, 1.052, 10.076], [0.359, 4.674, 5.763], [9.438, 2.517, 11.278], [9.82, 3.483, 7.785], [8.741, 1.151, 11.963], [0.684, 6.24, 7.973], [6.835, 9.761, 12.083], [0.181, 1.954, 5.751], [3.672, 9.9, 8.054], [9.892, 7.481, 10.308], [10.15, 7.222, 5.774], [4.632, 3.893, 9.703], [7.643, 7.976, 5.852], [10.285, 6.203, 9.345], [6.54, 6.491, 7.65], [8.519, 3.264, 5.482], [5.072, 0.059, 10.084], [1.797, 9.307, 12.78], [5.299, 6.483, 8.662], [2.772, 0.63, 7.453], [7.906, 6.699, 12.148], [8.314, 10.118, 11.574], [7.267, 3.893, 7.704], [9.726, 9.904, 8.923], [3.611, 4.59, 12.317], [4.418, 3.445, 8.153], [9.18, 8.419, 6.278], [9.658, 9.838, 5.603], [4.358, 3.107, 6.583], [4.987, 6.878, 5.571], [2.139, 1.494, 8.681], [1.269, 5.92, 11.833], [1.559, 10.446, 6.611], [9.592, 0.235, 14.845], [0.732, 6.16, 6.343], [6.57, 6.749, 6.062], [5.182, 7.977, 9.305], [3.713, 6.039, 6.234], [9.44, 8.628, 7.898], [3.912, 6.239, 7.838], [5.166, 2.563, 10.478], [4.276, 9.311, 9.428], [2.421, 7.026, 11.676], [8.556, 4.02, 8.659], [9.779, 0.637, 7.847], [2.828, 9.167, 17.904], [0.012, 6.588, 12.695], [2.232, 6.563, 5.841], [0.353, 2.094, 10.609], [5.557, 5.243, 9.674], [9.305, 9.014, 12.279], [8.537, 3.194, 10.081], [9.286, 7.425, 11.86], [7.074, 5.351, 5.411], [8.817, 5.601, 8.982], [9.683, 3.338, 12.641], [9.993, 3.36, 6.174], [0.678, 5.348, 10.432], [4.794, 0.84, 12.557], [3.708, 4.437, 5.886], [0.618, 10.142, 9.788], [3.584, 1.677, 6.494], [2.015, 4.823, 12.762], [7.146, 3.866, 6.08], [3.413, 4.335, 10.69], [3.025, 9.039, 10.395], [8.477, 10.005, 9.954], [2.926, 8.54, 11.931], [5.812, 2.971, 5.849], [8.142, 10.326, 20.724], [0.668, 6.583, 24.536], [7.671, 6.582, 24.529], [4.17, 10.464, 23.058], [5.92, 2.628, 24.159], [7.67, 10.466, 23.06], [5.92, 4.099, 22.766], [9.422, 6.627, 22.573], [9.419, 2.628, 24.165], [4.104, 3.304, 13.136], [2.978, 0.569, 17.017], [7.128, 5.162, 20.854], [1.046, 9.995, 14.463], [5.921, 6.626, 22.573], [9.421, 4.099, 22.775], [9.739, 2.283, 14.384], [8.751, 6.845, 14.802], [5.455, 5.991, 18.487], [5.968, 3.42, 20.668], [7.671, 5.214, 23.056], [7.666, 3.776, 24.586], [0.752, 5.27, 20.843], [0.67, 5.216, 23.061], [10.06, 5.899, 19.245], [1.039, 1.588, 13.88], [8.99, 1.624, 18.494], [2.632, 1.438, 20.5], [1.005, 8.358, 17.525], [3.923, 7.513, 20.267], [1.233, 4.958, 15.742], [2.417, 1.379, 22.576], [2.419, 9.352, 22.775], [9.262, 1.433, 20.473], [10.25, 4.027, 18.445], [7.853, 1.797, 16.125], [0.668, 10.466, 23.062], [5.922, 1.376, 22.576], [5.862, 6.649, 20.353], [2.416, 6.63, 22.578], [0.667, 0.766, 20.86], [4.17, 5.214, 23.057], [4.886, 0.263, 17.631], [4.172, 6.581, 24.531], [2.964, 0.164, 15.015], [9.419, 9.35, 22.77], [4.171, 3.773, 24.584], [3.86, 10.458, 20.809], [5.921, 9.348, 22.769], [9.603, 0.459, 16.968], [7.736, 2.61, 20.769], [5.997, 3.35, 18.531], [0.669, 1.333, 24.536], [1.024, 10.335, 16.586], [8.203, 9.011, 19.227], [2.42, 2.628, 24.162], [7.907, 9.729, 17.294], [7.668, 9.024, 24.586], [0.667, 9.026, 24.587], [1.295, 7.128, 19.163], [4.424, 5.177, 20.955], [2.596, 5.981, 20.257], [2.419, 7.878, 24.163], [4.171, 9.023, 24.585], [0.67, 3.776, 24.589], [8.152, 5.184, 18.067], [7.67, 1.333, 24.535], [8.688, 7.237, 19.79], [4.169, 1.331, 24.53], [2.42, 4.1, 22.772], [9.419, 1.379, 22.579], [5.92, 7.876, 24.159], [9.419, 7.877, 24.159], [3.959, 5.529, 16.052], [2.81, 4.719, 18.611], [4.405, 8.735, 12.609], [4.121, 2.673, 20.584], [9.131, 4.166, 15.301], [6.598, 5.706, 13.734], [6.473, 4.28, 16.096], [3.035, 2.079, 14.19], [4.398, 9.254, 19.244], [5.838, 10.023, 14.519], [4.713, 4.491, 17.33], [8.154, 3.534, 17.235], [1.462, 3.436, 17.444], [7.046, 4.105, 13.11], [10.329, 6.06, 15.215], [2.77, 1.187, 11.06], [6.112, 7.178, 14.588], [10.458, 2.29, 16.344], [6.414, 0.131, 16.275], [10.108, 9.466, 18.437], [4.708, 5.709, 12.657], [10.233, 6.699, 17.299], [0.891, 8.085, 15.409], [6.288, 8.51, 19.518], [3.242, 2.623, 16.311], [2.138, 1.642, 18.53]]}, "structure_after_r2SCAN": {"cell_angstrom": [10.5, 10.5, 30.0], "elements": "Si Si Si Si O Si O O O O O O O O Si O Si O O O O Si Si O Si O Si Si O Si O Si O O Si O O Si Si O Si O O O Si O Si O O O O O O O O Si O O O Si O O O O O O Si O O O Si O O O O Hf Hf Hf O O Hf O Hf O Hf O O Hf O O Hf Hf O O Hf Hf O O Hf Hf O O O O Hf O O Hf O Hf O O Hf O O O O O O O Hf O O O O Hf Hf O O O O O Hf Hf O O O O O O O O Hf Hf O O O O O U O In In O U U In O U O O O In O O O O O O O", "tags": "10110101010010101001100110010000001010010001110011011111001011010101111012222222211112211112212111111122111221212121221211121121221112221212222211111111111111111111111111", "positions_angstrom": [[5.432, 9.802, 12.912], [0.029, 0.477, 6.402], [4.406, 1.213, 11.005], [1.436, 1.038, 10.063], [0.359, 4.674, 5.763], [9.429, 2.525, 11.246], [9.82, 3.483, 7.785], [8.743, 1.148, 11.993], [0.684, 6.24, 7.973], [6.819, 9.759, 12.057], [0.181, 1.954, 5.751], [3.672, 9.9, 8.054], [9.917, 7.492, 10.259], [10.15, 7.222, 5.774], [4.61, 3.883, 9.699], [7.643, 7.976, 5.852], [10.281, 6.194, 9.322], [6.54, 6.491, 7.65], [8.519, 3.264, 5.482], [5.048, 0.036, 10.088], [1.719, 9.134, 12.601], [5.299, 6.483, 8.662], [2.772, 0.63, 7.453], [7.896, 6.668, 12.039], [8.302, 10.106, 11.574], [7.267, 3.893, 7.704], [9.726, 9.904, 8.923], [3.519, 4.497, 12.276], [4.418, 3.445, 8.153], [9.18, 8.419, 6.278], [9.658, 9.838, 5.603], [4.358, 3.107, 6.583], [4.987, 6.878, 5.571], [2.139, 1.494, 8.681], [1.237, 5.862, 11.757], [1.559, 10.446, 6.611], [9.45, -0.012, 14.664], [0.732, 6.16, 6.343], [6.57, 6.749, 6.062], [5.211, 7.979, 9.295], [3.713, 6.039, 6.234], [9.44, 8.628, 7.898], [3.912, 6.239, 7.838], [5.149, 2.546, 10.47], [4.277, 9.29, 9.405], [2.433, 6.902, 11.526], [8.556, 4.02, 8.659], [9.779, 0.637, 7.847], [2.727, 8.878, 17.619], [-0.0, 6.571, 12.607], [2.232, 6.563, 5.841], [0.328, 2.077, 10.572], [5.527, 5.239, 9.681], [9.295, 8.986, 12.252], [8.508, 3.174, 10.064], [9.269, 7.401, 11.788], [7.074, 5.351, 5.411], [8.817, 5.601, 8.982], [9.683, 3.345, 12.6], [9.993, 3.36, 6.174], [0.614, 5.271, 10.386], [4.749, 0.768, 12.541], [3.708, 4.437, 5.886], [0.615, 10.129, 9.782], [3.584, 1.677, 6.494], [1.932, 4.767, 12.714], [7.146, 3.866, 6.08], [3.346, 4.277, 10.638], [2.981, 8.974, 10.284], [8.479, 10.034, 9.956], [2.897, 8.422, 11.795], [5.812, 2.971, 5.849], [7.99, 10.011, 20.429], [0.532, 6.219, 24.241], [7.535, 6.219, 24.234], [4.035, 10.1, 22.764], [5.784, 2.265, 23.864], [7.534, 10.102, 22.765], [5.784, 3.735, 22.471], [9.286, 6.264, 22.278], [9.283, 2.264, 23.871], [3.971, 3.175, 13.044], [2.853, 0.311, 16.762], [7.001, 4.815, 20.548], [0.886, 9.748, 14.264], [5.786, 6.263, 22.278], [9.285, 3.736, 22.48], [9.598, 2.057, 14.201], [8.704, 6.641, 14.662], [5.298, 5.678, 18.213], [5.838, 3.076, 20.381], [7.535, 4.85, 22.761], [7.53, 3.412, 24.291], [0.634, 4.913, 20.546], [0.535, 4.852, 22.767], [9.934, 5.649, 19.03], [0.879, 1.332, 13.651], [8.881, 1.454, 18.24], [2.497, 1.111, 20.226], [0.886, 8.114, 17.324], [3.811, 7.206, 20.011], [1.183, 4.728, 15.539], [2.281, 1.016, 22.281], [2.283, 8.988, 22.48], [9.125, 1.108, 20.214], [10.109, 3.826, 18.101], [7.785, 1.638, 15.851], [0.532, 10.102, 22.767], [5.786, 1.012, 22.281], [5.742, 6.323, 20.088], [2.28, 6.266, 22.283], [0.527, 0.427, 20.576], [4.034, 4.851, 22.762], [4.735, 0.05, 17.464], [4.036, 6.217, 24.237], [2.815, -0.096, 14.778], [9.283, 8.987, 22.475], [4.035, 3.41, 24.289], [3.704, 10.121, 20.525], [5.785, 8.984, 22.474], [9.481, 0.22, 16.751], [7.589, 2.258, 20.56], [5.93, 3.054, 18.222], [0.534, 0.97, 24.242], [0.895, 10.078, 16.373], [8.059, 8.703, 18.953], [2.284, 2.264, 23.867], [7.759, 9.554, 17.085], [7.533, 8.661, 24.292], [0.531, 8.662, 24.292], [1.159, 6.868, 18.956], [4.3, 4.841, 20.654], [2.48, 5.688, 19.997], [2.283, 7.515, 23.868], [4.035, 8.659, 24.291], [0.534, 3.412, 24.294], [7.995, 4.984, 17.917], [7.534, 0.969, 24.24], [8.565, 6.964, 19.586], [4.033, 0.968, 24.236], [2.284, 3.737, 22.478], [9.284, 1.015, 22.284], [5.785, 7.513, 23.864], [9.283, 7.513, 23.864], [3.922, 5.229, 15.728], [2.711, 4.47, 18.299], [4.377, 8.648, 12.452], [3.988, 2.336, 20.326], [9.061, 3.972, 15.18], [6.545, 5.608, 13.611], [6.422, 4.14, 15.881], [2.898, 1.794, 13.905], [4.283, 8.937, 18.967], [5.699, 9.833, 14.46], [4.615, 4.199, 17.038], [8.099, 3.358, 17.05], [1.378, 3.182, 17.178], [6.966, 4.035, 12.912], [10.281, 5.824, 15.015], [2.746, 1.153, 11.068], [6.066, 7.081, 14.448], [10.374, 2.042, 16.113], [6.296, 0.081, 16.155], [9.96, 9.214, 18.205], [4.622, 5.603, 12.618], [10.118, 6.456, 17.076], [0.819, 7.822, 15.221], [6.159, 8.165, 19.222], [3.148, 2.343, 16.043], [1.987, 1.383, 18.262]]}, "run_times": ["melt and quench of 2 cells with the learned potential PET-MAD, 64 runs (170 atoms): 2,720 to 5,560 s each on 4 vCPUs (AMD EPYC, Intel Xeon).", "r²SCAN relaxation, 128 runs (170 atoms): 458 to 3,159 s each on 16 vCPUs (AMD EPYC, Intel Xeon).", "HSE06 single point, 4 runs (170 atoms): 828 to 1,350 s each on 16 vCPUs (AMD EPYC, Intel Xeon)."]}